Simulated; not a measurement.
{"material": "PdGa₅ on Si(110)", "family": "metallic compounds on silicon and germanium", "design": {"semiconductor": "Si", "face": "(110)", "contact": "PdGa5"}, "name": "PdGa₅ on Si(110)", "semiconductor": "Si", "semiconductor_face": "(110)", "contact": "PdGa5", "contact_structure": "relaxed from COD 1522867", "contact_space_group": "I4/mcm", "spin": "none, so any magnetic order is left out", "terminating_element": null, "segregated_element": null, "method": "Periodic cells of alternating semiconductor and contact, each with two interfaces and its own orientation of the contact, which takes the strain. The learned potential PET-MAD chose each cell's endings and arrangement. Our DFT code then relaxed all but the semiconductor's middle in r²SCAN (PAW, 480 eV). A barrier joins r²SCAN's Fermi level to the bulk's HSE06 band edges through the electrostatic potential in that middle, with spin–orbit coupling in the valence edge. It and the interface energy are means of the cell's two interfaces. The interface energy is against the bulk semiconductor and the strained contact, whose strain energy is the learned potential's, at the chemical potentials given, which are in the middle of any range that is left free, and against the pure element for any added atoms. That with no reservoir has each cell at the potentials that favour it least, of those that the two crystals allow. A relaxation has settled once its forces are under 0.12 eV/Å and the next step promises under 0.03 eV, or once they are under 0.35 eV/Å and two steps have gained under 0.03 eV.", "check_against_measurements": {"summary": "This method failed its comparison with measurements on such contacts. Against published barriers of 12 compound contacts on Si and Ge, half of them sputtered nitrides and most with one reading, it was 0.30 eV off (root mean square). The difference between two contacts was 0.36 eV off, which is worse than the 0.26 eV of predicting none, and had the right sign in only 7 of 18 pairs that differ by 0.2 eV or more. Three of the nitrides, including the worst miss, had an amorphous layer at the interface, which the calculation lacks, but it fails without them too. SiGe and interface energies are unchecked. So these values are this method's, and aren't known to be a real contact's.", "properties": {}}, "notes": ["every interface is clean and at 0 K; the search lets the outer 3 to 4 Å of each crystal mix, which for a reactive metal can take up most or all of the contact, as that may be only 11 Å thick", "the search is short and can miss the lowest arrangement, and the barriers have no image lowering or band bending", "the k-mesh is shifted to leave out the zone's centre, so states at a band's very edge aren't sampled; a negative barrier means that the Fermi level lies in the band, and its size is rough", "VASP supplied the band edges' small steps from the k-mesh to the true extrema, and the spin–orbit shift"], "electron_barrier_eV": 0.75, "hole_barrier_eV": 0.37, "hse06_band_gap_eV": 1.12, "interface_energy_J_per_m2": 0.57, "interface_energy_with_no_reservoir_J_per_m2": 0.83, "values_are": "means over the cells", "cells_without_a_result": 0, "barrier_standard_error_eV": 0.1, "barrier_standard_error_is": "from the 0.14 eV by which such a contact's cells usually scatter", "chemical_potentials_against_the_elements_eV": {"Si": 0.0, "Pd": -0.66, "Ga": -0.13}, "cells": [{"contact_face": "(112)", "contact_strains_percent": [3.5, -1.0], "area_angstrom2": 62.8, "formula": "Ga44Pd12Si78", "electron_barrier_eV": 0.79, "hole_barrier_eV": 0.33, "interface_energy_J_per_m2": 0.6, "k_mesh": [4, 4, 1], "largest_force_eV_per_angstrom": 0.061, "relaxation_settled": true, "thickest_mixed_layer_angstrom": 0.0, "contact_atoms": 56, "contact_atoms_over_3.6_angstrom_from_the_semiconductors": 39, "structure_from_the_learned_potential": {"lattice_angstrom": [[3.846, 5.44, 0.0], [-7.693, 5.44, 0.0], [-0.35, -0.626, 40.709]], "species": ["Ga", "Ga", "Ga", "Ga", "Ga", "Ga", "Pd", "Pd", "Ga", "Ga", "Ga", "Ga", "Pd", "Si", "Si", "Si", "Si", "Si", "Si", "Si", "Si", "Si", "Si", "Si", "Si", "Si", "Si", "Si", "Si", "Si", "Si", "Si", "Si", "Si", "Si", "Si", "Si", "Si", "Si", "Si", "Si", "Si", "Si", "Si", "Si", "Si", "Si", "Si", "Si", "Si", "Si", "Si", "Si", "Si", "Si", "Si", "Si", "Si", "Si", "Si", "Si", "Si", "Si", "Si", "Si", "Si", "Si", "Si", "Si", "Si", "Si", "Si", "Si", "Si", "Si", "Si", "Si", "Si", "Si", "Si", "Si", "Si", "Si", "Si", "Si", "Si", "Si", "Si", "Si", "Si", "Si", "Pd", "Ga", "Ga", "Pd", "Pd", "Ga", "Ga", "Ga", "Ga", "Ga", "Ga", "Ga", "Ga", "Ga", "Pd", "Pd", "Ga", "Ga", "Ga", "Ga", "Ga", "Ga", "Ga", "Ga", "Ga", "Ga", "Pd", "Pd", "Ga", "Ga", "Ga", "Ga", "Ga", "Ga", "Ga", "Ga", "Ga", "Ga", "Pd", "Pd", "Ga", "Ga", "Ga"], "cartesian_positions_angstrom": [[-0.529, 3.993, -15.857], [-3.076, 3.59, -15.422], [0.022, 1.463, -15.445], [-2.528, 9.401, -15.211], [-2.857, 6.535, -14.946], [-5.127, 8.14, -14.885], [-0.816, 7.74, -14.065], [3.147, 5.044, -13.99], [0.22, 5.266, -13.694], [-2.015, 1.792, -13.611], [-4.43, 4.957, -13.557], [-6.368, 6.44, -13.187], [-2.18, 5.784, -12.587], [-3.891, 9.499, -11.815], [-1.904, 8.124, -11.781], [1.861, 2.687, -11.506], [0.012, 4.151, -11.512], [-1.872, 2.81, -11.454], [-3.808, 4.089, -11.365], [-3.845, 10.796, -9.748], [-1.91, 6.854, -9.72], [-1.872, 1.344, -9.618], [0.015, 5.498, -9.606], [-5.815, 6.788, -9.584], [-3.85, 5.512, -9.528], [-3.849, 9.508, -7.752], [-1.912, 8.175, -7.732], [-1.9, 2.72, -7.695], [0.005, 4.108, -7.692], [1.907, 2.721, -7.681], [-3.828, 4.086, -7.665], [-1.92, 6.815, -5.791], [-5.773, 6.796, -5.766], [-1.911, 1.36, -5.771], [-3.84, 5.448, -5.754], [0.002, -0.016, -5.798], [0.0, 5.453, -5.766], [-3.846, 4.08, -3.846], [-3.846, 9.519, -3.846], [0.0, 4.08, -3.846], [-1.923, 8.159, -3.846], [1.923, 2.72, -3.846], [-1.923, 2.72, -3.846], [-1.923, 6.8, -1.923], [-5.77, 6.8, -1.923], [-1.923, 1.36, -1.923], [-3.846, 5.44, -1.923], [0.0, 0.0, -1.923], [0.0, 5.44, -1.923], [-3.846, 4.08, 0.0], [-3.846, 9.519, 0.0], [0.0, 4.08, 0.0], [-1.923, 8.159, 0.0], [1.923, 2.72, 0.0], [-1.923, 2.72, 0.0], [-1.923, 6.8, 1.923], [-5.77, 6.8, 1.923], [-1.923, 1.36, 1.923], [-3.846, 5.44, 1.923], [0.0, 0.0, 1.923], [0.0, 5.44, 1.923], [-3.846, 4.08, 3.846], [-3.846, 9.519, 3.846], [0.0, 4.08, 3.846], [-1.923, 8.159, 3.846], [1.923, 2.72, 3.846], [-1.923, 2.72, 3.846], [-1.929, 6.802, 5.778], [-5.775, 6.784, 5.753], [-1.92, 1.364, 5.784], [-3.847, 5.429, 5.784], [-0.008, -0.012, 5.781], [-0.002, 5.446, 5.769], [1.905, 2.706, 7.662], [0.002, 4.097, 7.695], [-3.844, 4.06, 7.714], [-3.87, 9.51, 7.715], [-1.936, 8.155, 7.714], [-1.913, 2.718, 7.723], [-5.787, 6.733, 9.535], [0.013, 5.462, 9.622], [-3.853, 5.42, 9.645], [-1.922, 6.806, 9.661], [3.811, 5.412, 9.664], [-1.926, 1.391, 9.684], [-5.749, 8.058, 11.43], [0.078, 4.046, 11.481], [-1.916, 2.852, 11.566], [-1.973, 8.147, 11.615], [-3.893, 9.514, 11.639], [-3.847, 4.208, 11.723], [-3.423, 6.311, 12.921], [-6.091, 6.427, 13.27], [0.577, 5.123, 13.566], [-0.699, 7.766, 13.671], [3.36, 5.121, 13.748], [-1.829, 1.821, 13.743], [-4.246, 4.718, 14.641], [2.17, 3.134, 14.753], [-1.722, 5.863, 14.731], [-2.754, 8.883, 14.775], [-0.61, 3.517, 15.492], [-3.227, 2.511, 15.921], [-0.592, 0.732, 15.979], [-3.751, 7.452, 16.77], [-2.588, 5.007, 16.857], [1.272, 2.362, 16.968], [-5.496, 5.291, 16.855], [-0.496, 6.365, 17.697], [1.803, 4.756, 17.711], [-0.818, 3.593, 18.238], [-3.84, 3.678, 18.485], [0.086, 1.019, 18.625], [-2.714, 9.049, 18.702], [-5.176, 7.79, 19.27], [-2.991, 6.241, 19.196], [-2.02, 1.906, 20.102], [3.055, 4.788, 20.146], [-0.825, 7.516, 20.128], [0.288, 5.057, 20.125], [-6.344, 6.134, 21.119], [-4.193, 4.537, 21.127], [-2.873, 8.76, 21.579], [1.883, 3.485, 21.84], [-1.956, 6.094, 21.774], [-0.899, 3.41, 21.999], [0.402, 7.589, 22.514], [2.663, 6.049, 22.524], [-4.041, 7.111, 23.436], [-2.89, 4.558, 23.455], [0.932, 1.886, 23.419], [-5.64, 4.817, 23.585], [-0.734, 5.992, 24.317], [1.534, 4.431, 24.432]]}, "structure_relaxed_in_r2scan": {"lattice_angstrom": [[3.846, 5.44, 0.0], [-7.693, 5.44, 0.0], [-0.307, -0.555, 40.845]], "species": ["Ga", "Ga", "Ga", "Ga", "Ga", "Ga", "Pd", "Pd", "Ga", "Ga", "Ga", "Ga", "Pd", "Si", "Si", "Si", "Si", "Si", "Si", "Si", "Si", "Si", "Si", "Si", "Si", "Si", "Si", "Si", "Si", "Si", "Si", "Si", "Si", "Si", "Si", "Si", "Si", "Si", "Si", "Si", "Si", "Si", "Si", "Si", "Si", "Si", "Si", "Si", "Si", "Si", "Si", "Si", "Si", "Si", "Si", "Si", "Si", "Si", "Si", "Si", "Si", "Si", "Si", "Si", "Si", "Si", "Si", "Si", "Si", "Si", "Si", "Si", "Si", "Si", "Si", "Si", "Si", "Si", "Si", "Si", "Si", "Si", "Si", "Si", "Si", "Si", "Si", "Si", "Si", "Si", "Si", "Pd", "Ga", "Ga", "Pd", "Pd", "Ga", "Ga", "Ga", "Ga", "Ga", "Ga", "Ga", "Ga", "Ga", "Pd", "Pd", "Ga", "Ga", "Ga", "Ga", "Ga", "Ga", "Ga", "Ga", "Ga", "Ga", "Pd", "Pd", "Ga", "Ga", "Ga", "Ga", "Ga", "Ga", "Ga", "Ga", "Ga", "Ga", "Pd", "Pd", "Ga", "Ga", "Ga"], "cartesian_positions_angstrom": [[-0.529, 4.054, -15.848], [-3.028, 3.448, -15.495], [-0.085, 1.565, -15.389], [-2.538, 9.372, -15.251], [-2.956, 6.536, -15.068], [-5.162, 8.141, -14.916], [-0.867, 7.709, -14.117], [3.176, 5.02, -14.034], [-0.232, 5.235, -13.555], [-2.178, 1.536, -13.399], [-4.461, 4.834, -13.625], [-6.355, 6.416, -13.208], [-2.528, 6.042, -12.572], [-3.856, 9.539, -11.804], [-1.827, 8.256, -11.785], [1.937, 2.654, -11.516], [0.065, 4.048, -11.46], [-1.858, 2.766, -11.381], [-3.713, 4.156, -11.351], [-3.822, 10.795, -9.725], [-1.861, 6.877, -9.739], [-1.861, 1.311, -9.564], [0.029, 5.47, -9.606], [-5.783, 6.783, -9.57], [-3.8, 5.543, -9.504], [-3.831, 9.504, -7.745], [-1.883, 8.187, -7.751], [-1.89, 2.71, -7.671], [0.008, 4.1, -7.684], [1.918, 2.725, -7.677], [-3.8, 4.096, -7.656], [-1.906, 6.821, -5.799], [-5.767, 6.798, -5.764], [-1.906, 1.353, -5.757], [-3.829, 5.455, -5.75], [0.01, -0.019, -5.795], [0.007, 5.449, -5.762], [-3.846, 4.08, -3.846], [-3.846, 9.519, -3.846], [0.0, 4.08, -3.846], [-1.923, 8.159, -3.846], [1.923, 2.72, -3.846], [-1.923, 2.72, -3.846], [-1.923, 6.8, -1.923], [-5.77, 6.8, -1.923], [-1.923, 1.36, -1.923], [-3.846, 5.44, -1.923], [0.0, 0.0, -1.923], [0.0, 5.44, -1.923], [-3.846, 4.08, 0.0], [-3.846, 9.519, 0.0], [0.0, 4.08, 0.0], [-1.923, 8.159, 0.0], [1.923, 2.72, 0.0], [-1.923, 2.72, 0.0], [-1.923, 6.8, 1.923], [-5.77, 6.8, 1.923], [-1.923, 1.36, 1.923], [-3.846, 5.44, 1.923], [0.0, 0.0, 1.923], [0.0, 5.44, 1.923], [-3.846, 4.08, 3.846], [-3.846, 9.519, 3.846], [0.0, 4.08, 3.846], [-1.923, 8.159, 3.846], [1.923, 2.72, 3.846], [-1.923, 2.72, 3.846], [-1.928, 6.799, 5.774], [-5.775, 6.783, 5.751], [-1.918, 1.359, 5.778], [-3.848, 5.428, 5.778], [-0.006, -0.014, 5.775], [-0.001, 5.443, 5.765], [1.908, 2.701, 7.658], [0.005, 4.088, 7.688], [-3.842, 4.046, 7.698], [-3.867, 9.5, 7.704], [-1.936, 8.145, 7.71], [-1.908, 2.712, 7.712], [-5.786, 6.714, 9.525], [0.018, 5.458, 9.603], [-3.855, 5.402, 9.618], [-1.927, 6.782, 9.638], [3.813, 5.403, 9.643], [-1.92, 1.384, 9.667], [-5.758, 8.055, 11.411], [0.076, 4.041, 11.457], [-1.906, 2.84, 11.551], [-1.961, 8.141, 11.57], [-3.877, 9.485, 11.6], [-3.845, 4.203, 11.692], [-3.379, 6.317, 12.909], [-6.031, 6.443, 13.299], [0.602, 5.142, 13.517], [-0.683, 7.726, 13.616], [3.384, 5.145, 13.675], [-1.821, 1.862, 13.769], [-4.371, 4.739, 14.582], [2.109, 3.184, 14.713], [-1.716, 5.787, 14.69], [-2.841, 8.712, 14.554], [-0.609, 3.512, 15.485], [-3.303, 2.634, 15.892], [-0.461, 0.73, 15.931], [-3.739, 7.578, 16.736], [-2.576, 5.088, 16.898], [1.3, 2.402, 16.989], [-5.517, 5.327, 16.815], [-0.453, 6.439, 17.626], [1.84, 4.836, 17.612], [-0.83, 3.597, 18.183], [-3.922, 3.734, 18.452], [0.106, 1.015, 18.632], [-2.75, 9.084, 18.696], [-5.209, 7.801, 19.341], [-2.991, 6.258, 19.248], [-2.01, 1.986, 20.065], [3.092, 4.8, 20.215], [-0.831, 7.558, 20.148], [0.304, 5.076, 20.086], [-6.358, 6.185, 21.182], [-4.178, 4.565, 21.174], [-2.889, 8.738, 21.611], [1.8, 3.548, 21.88], [-1.85, 6.056, 21.813], [-0.907, 3.418, 22.003], [0.415, 7.576, 22.582], [2.666, 6.042, 22.642], [-4.094, 7.118, 23.412], [-2.89, 4.557, 23.489], [0.903, 1.932, 23.508], [-5.658, 4.806, 23.665], [-0.768, 6.052, 24.38], [1.63, 4.477, 24.514]]}}, {"contact_face": "(100)", "contact_strains_percent": [3.5, -4.9], "area_angstrom2": 62.8, "formula": "Ga45Pd12Si78", "electron_barrier_eV": 0.71, "hole_barrier_eV": 0.41, "interface_energy_J_per_m2": 0.54, "rough_electron_barriers_at_the_semiconductors_upper_and_lower_faces_from_the_field_in_its_middle_eV": [0.63, 0.8], "k_mesh": [4, 4, 1], "largest_force_eV_per_angstrom": 0.104, "relaxation_settled": true, "thickest_mixed_layer_angstrom": 0.0, "contact_atoms": 57, "contact_atoms_over_3.6_angstrom_from_the_semiconductors": 39, "structure_from_the_learned_potential": {"lattice_angstrom": [[3.846, 5.44, 0.0], [-7.693, 5.44, 0.0], [0.512, -2.564, 40.818]], "species": ["Ga", "Ga", "Ga", "Ga", "Ga", "Ga", "Ga", "Ga", "Pd", "Ga", "Pd", "Pd", "Ga", "Ga", "Ga", "Ga", "Si", "Si", "Si", "Si", "Si", "Si", "Si", "Si", "Si", "Si", "Si", "Si", "Si", "Si", "Si", "Si", "Si", "Si", "Si", "Si", "Si", "Si", "Si", "Si", "Si", "Si", "Si", "Si", "Si", "Si", "Si", "Si", "Si", "Si", "Si", "Si", "Si", "Si", "Si", "Si", "Si", "Si", "Si", "Si", "Si", "Si", "Si", "Si", "Si", "Si", "Si", "Si", "Si", "Si", "Si", "Si", "Si", "Si", "Si", "Si", "Si", "Si", "Si", "Si", "Si", "Si", "Si", "Si", "Si", "Si", "Si", "Si", "Si", "Si", "Si", "Si", "Si", "Si", "Ga", "Ga", "Pd", "Ga", "Pd", "Pd", "Ga", "Ga", "Ga", "Ga", "Ga", "Ga", "Ga", "Ga", "Ga", "Pd", "Pd", "Ga", "Ga", "Ga", "Ga", "Ga", "Ga", "Ga", "Ga", "Ga", "Pd", "Ga", "Pd", "Ga", "Ga", "Ga", "Ga", "Ga", "Ga", "Ga", "Ga", "Ga", "Pd", "Ga", "Pd"], "cartesian_positions_angstrom": [[-0.687, 3.981, -16.864], [-0.064, 0.961, -16.656], [-3.04, 5.497, -16.667], [-5.746, 4.856, -16.386], [1.323, 6.774, -15.298], [1.904, 3.945, -15.146], [-0.971, 8.231, -15.018], [-3.639, 7.778, -15.135], [-0.234, 2.562, -14.734], [-2.071, 4.164, -14.586], [-4.223, 5.185, -14.145], [-3.469, 10.39, -14.064], [0.102, 5.174, -13.496], [-5.902, 6.923, -13.466], [-2.133, 6.577, -13.35], [2.536, 6.374, -12.984], [-3.889, 4.112, -11.864], [-3.832, 9.615, -11.73], [-1.945, 8.158, -11.529], [-1.938, 2.733, -11.468], [1.976, 2.785, -11.453], [0.028, 4.05, -11.383], [-3.83, 5.383, -9.766], [0.017, 0.017, -9.702], [-5.724, 6.781, -9.624], [-1.943, 6.807, -9.609], [-1.918, 1.378, -9.555], [-0.002, 5.48, -9.545], [-3.844, 4.076, -7.765], [-3.842, 9.54, -7.743], [-5.749, 8.151, -7.7], [-1.935, 8.165, -7.694], [0.014, 4.075, -7.664], [-1.916, 2.731, -7.651], [-1.925, 6.802, -5.771], [-5.758, 6.8, -5.771], [-1.919, 1.356, -5.752], [-3.845, 5.427, -5.803], [0.007, -0.0, -5.787], [0.003, 5.444, -5.754], [-3.846, 4.08, -3.846], [-3.846, 9.519, -3.846], [0.0, 4.08, -3.846], [-1.923, 8.159, -3.846], [1.923, 2.72, -3.846], [-1.923, 2.72, -3.846], [-1.923, 6.8, -1.923], [-5.77, 6.8, -1.923], [-1.923, 1.36, -1.923], [-3.846, 5.44, -1.923], [0.0, 0.0, -1.923], [0.0, 5.44, -1.923], [-3.846, 4.08, 0.0], [-3.846, 9.519, 0.0], [0.0, 4.08, 0.0], [-1.923, 8.159, 0.0], [1.923, 2.72, 0.0], [-1.923, 2.72, 0.0], [-1.923, 6.8, 1.923], [-5.77, 6.8, 1.923], [-1.923, 1.36, 1.923], [-3.846, 5.44, 1.923], [0.0, 0.0, 1.923], [0.0, 5.44, 1.923], [-3.846, 4.08, 3.846], [-3.846, 9.519, 3.846], [0.0, 4.08, 3.846], [-1.923, 8.159, 3.846], [1.923, 2.72, 3.846], [-1.923, 2.72, 3.846], [-1.928, 6.796, 5.767], [-5.771, 6.8, 5.76], [-1.927, 1.35, 5.768], [-3.851, 5.437, 5.764], [0.002, -0.003, 5.778], [-0.009, 5.43, 5.792], [1.922, 2.747, 7.662], [-3.856, 4.049, 7.67], [-1.933, 2.698, 7.696], [-1.934, 8.138, 7.702], [-3.84, 9.536, 7.723], [-0.015, 4.074, 7.738], [-3.876, 5.439, 9.559], [-5.77, 6.84, 9.573], [-1.922, 6.744, 9.613], [0.003, 0.039, 9.653], [1.881, 6.796, 9.637], [-0.005, 5.371, 9.726], [-5.691, 8.182, 11.502], [-1.986, 8.106, 11.513], [-3.985, 4.19, 11.562], [-1.99, 2.76, 11.537], [-3.814, 9.635, 11.645], [0.003, 4.045, 11.755], [-5.086, 6.163, 12.83], [1.916, 6.159, 13.109], [0.01, 7.892, 13.295], [-2.341, 6.566, 13.528], [-7.368, 5.395, 13.768], [-0.216, 5.009, 13.961], [0.657, 2.525, 14.28], [-4.333, 8.421, 14.45], [-1.723, 9.153, 14.564], [-2.424, 4.102, 14.697], [0.31, 7.028, 15.741], [2.535, 5.403, 15.824], [-6.075, 5.788, 16.018], [-3.441, 6.61, 16.253], [0.034, 4.382, 16.533], [-4.051, 4.093, 16.642], [-5.615, 8.209, 16.775], [-0.106, 1.459, 17.715], [-1.46, 7.483, 17.717], [-3.528, 9.436, 17.607], [-1.988, 3.219, 17.827], [-3.151, 5.444, 18.81], [1.811, 4.131, 19.02], [-5.402, 6.884, 19.057], [-0.356, 5.49, 19.046], [-1.747, 1.448, 19.964], [-7.552, 5.374, 19.998], [-5.472, 4.215, 19.37], [-3.922, 2.488, 20.09], [-2.206, 6.791, 20.978], [0.616, 2.515, 20.981], [-1.63, 4.002, 20.898], [-4.232, 8.4, 20.978], [2.552, 5.192, 22.258], [-4.129, 3.968, 22.209], [0.279, 6.666, 22.331], [-6.225, 5.535, 22.215], [-3.897, 6.571, 23.285], [-1.922, 5.277, 23.173], [0.18, 4.231, 23.511], [-5.695, 8.132, 23.225]]}, "structure_relaxed_in_r2scan": {"lattice_angstrom": [[3.846, 5.44, 0.0], [-7.693, 5.44, 0.0], [0.509, -2.589, 40.809]], "species": ["Ga", "Ga", "Ga", "Ga", "Ga", "Ga", "Ga", "Ga", "Pd", "Ga", "Pd", "Pd", "Ga", "Ga", "Ga", "Ga", "Si", "Si", "Si", "Si", "Si", "Si", "Si", "Si", "Si", "Si", "Si", "Si", "Si", "Si", "Si", "Si", "Si", "Si", "Si", "Si", "Si", "Si", "Si", "Si", "Si", "Si", "Si", "Si", "Si", "Si", "Si", "Si", "Si", "Si", "Si", "Si", "Si", "Si", "Si", "Si", "Si", "Si", "Si", "Si", "Si", "Si", "Si", "Si", "Si", "Si", "Si", "Si", "Si", "Si", "Si", "Si", "Si", "Si", "Si", "Si", "Si", "Si", "Si", "Si", "Si", "Si", "Si", "Si", "Si", "Si", "Si", "Si", "Si", "Si", "Si", "Si", "Si", "Si", "Ga", "Ga", "Pd", "Ga", "Pd", "Pd", "Ga", "Ga", "Ga", "Ga", "Ga", "Ga", "Ga", "Ga", "Ga", "Pd", "Pd", "Ga", "Ga", "Ga", "Ga", "Ga", "Ga", "Ga", "Ga", "Ga", "Pd", "Ga", "Pd", "Ga", "Ga", "Ga", "Ga", "Ga", "Ga", "Ga", "Ga", "Ga", "Pd", "Ga", "Pd"], "cartesian_positions_angstrom": [[-0.77, 4.072, -16.948], [-0.047, 0.943, -16.603], [-3.066, 5.518, -16.686], [-5.779, 4.862, -16.352], [1.295, 6.832, -15.271], [1.972, 3.942, -15.078], [-0.999, 8.246, -14.975], [-3.652, 7.754, -15.128], [-0.214, 2.62, -14.758], [-2.09, 4.177, -14.649], [-4.233, 5.184, -14.144], [-3.465, 10.354, -14.003], [0.11, 5.154, -13.524], [-5.924, 6.925, -13.464], [-2.162, 6.546, -13.315], [2.538, 6.395, -13.033], [-3.887, 4.114, -11.85], [-3.821, 9.587, -11.705], [-1.932, 8.149, -11.511], [-1.937, 2.737, -11.468], [1.984, 2.769, -11.45], [0.038, 4.046, -11.389], [-3.824, 5.375, -9.754], [0.022, 0.012, -9.696], [-5.719, 6.769, -9.61], [-1.937, 6.792, -9.591], [-1.916, 1.377, -9.558], [0.004, 5.476, -9.545], [-3.842, 4.066, -7.761], [-3.841, 9.535, -7.741], [-5.746, 8.145, -7.695], [-1.934, 8.158, -7.687], [0.019, 4.072, -7.666], [-1.912, 2.726, -7.652], [-1.926, 6.798, -5.768], [-5.758, 6.798, -5.768], [-1.915, 1.356, -5.751], [-3.846, 5.423, -5.804], [0.007, -0.004, -5.788], [0.005, 5.442, -5.757], [-3.846, 4.08, -3.846], [-3.846, 9.519, -3.846], [0.0, 4.08, -3.846], [-1.923, 8.159, -3.846], [1.923, 2.72, -3.846], [-1.923, 2.72, -3.846], [-1.923, 6.8, -1.923], [-5.77, 6.8, -1.923], [-1.923, 1.36, -1.923], [-3.846, 5.44, -1.923], [0.0, 0.0, -1.923], [0.0, 5.44, -1.923], [-3.846, 4.08, 0.0], [-3.846, 9.519, 0.0], [0.0, 4.08, 0.0], [-1.923, 8.159, 0.0], [1.923, 2.72, 0.0], [-1.923, 2.72, 0.0], [-1.923, 6.8, 1.923], [-5.77, 6.8, 1.923], [-1.923, 1.36, 1.923], [-3.846, 5.44, 1.923], [0.0, 0.0, 1.923], [0.0, 5.44, 1.923], [-3.846, 4.08, 3.846], [-3.846, 9.519, 3.846], [0.0, 4.08, 3.846], [-1.923, 8.159, 3.846], [1.923, 2.72, 3.846], [-1.923, 2.72, 3.846], [-1.928, 6.794, 5.766], [-5.772, 6.803, 5.76], [-1.925, 1.35, 5.77], [-3.854, 5.438, 5.76], [0.003, -0.006, 5.775], [-0.009, 5.428, 5.795], [1.923, 2.745, 7.661], [-3.857, 4.049, 7.661], [-1.933, 2.7, 7.696], [-1.934, 8.136, 7.695], [-3.84, 9.532, 7.712], [-0.013, 4.073, 7.744], [-3.87, 5.448, 9.534], [-5.776, 6.828, 9.561], [-1.913, 6.748, 9.607], [-0.003, 0.03, 9.631], [1.886, 6.792, 9.629], [0.003, 5.374, 9.728], [-5.692, 8.182, 11.491], [-1.993, 8.137, 11.488], [-3.952, 4.188, 11.523], [-1.978, 2.751, 11.536], [-3.828, 9.635, 11.609], [0.01, 4.038, 11.764], [-5.077, 6.153, 12.857], [1.899, 6.156, 13.155], [0.016, 7.911, 13.274], [-2.351, 6.594, 13.49], [-7.388, 5.364, 13.758], [-0.254, 5.017, 13.973], [0.66, 2.535, 14.212], [-4.304, 8.384, 14.435], [-1.668, 9.217, 14.554], [-2.456, 4.12, 14.673], [0.1, 7.012, 15.707], [2.551, 5.399, 15.82], [-6.101, 5.776, 16.036], [-3.42, 6.604, 16.254], [0.085, 4.376, 16.566], [-4.013, 4.084, 16.664], [-5.594, 8.189, 16.748], [-0.14, 1.511, 17.675], [-1.474, 7.506, 17.779], [-3.472, 9.376, 17.63], [-1.972, 3.344, 17.962], [-3.194, 5.573, 18.803], [1.859, 4.104, 19.018], [-5.472, 6.899, 19.105], [-0.284, 5.449, 19.055], [-1.681, 1.498, 20.015], [-7.538, 5.353, 19.99], [-5.403, 4.243, 19.445], [-3.895, 2.436, 20.064], [-2.232, 6.772, 20.95], [0.631, 2.578, 21.01], [-1.618, 4.05, 20.836], [-4.222, 8.377, 20.989], [2.517, 5.215, 22.24], [-4.12, 3.95, 22.171], [0.249, 6.668, 22.333], [-6.239, 5.454, 22.288], [-3.918, 6.567, 23.3], [-1.941, 5.268, 23.137], [0.177, 4.282, 23.565], [-5.696, 8.17, 23.265]]}}], "notes_on_the_results": {"notes": ["the search could add or remove atoms at the chemical potentials given, as if from a reservoir, and the interface energy includes what that gained; had the two crystals been their only source, with pure elements left over, the same cells would give 0.83 J/m², or less if those elements reacted in turn"]}, "run_times": ["structure search with the learned potential PET-MAD, 2 runs (134 to 135 atoms): 575 to 691 s each on 16 vCPUs (AMD EPYC).", "r²SCAN relaxation in our DFT code, 2 runs (134 to 135 atoms): 122 to 178 s each on 16 vCPUs (AMD EPYC).", "r²SCAN single point in our DFT code (134 atoms): 400 s on 16 vCPUs (AMD EPYC).", "r²SCAN single point in our DFT code (135 atoms): 299 s on 16 vCPUs (AMD EPYC)."]}